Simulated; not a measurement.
{"formula": "Rb2PbMnCl6", "space_group": "Fm-3m", "property": "relaxed structure and formation energy", "method": {"name": "r²SCAN+U+rVV10 (U = 1.7 eV on Mn)", "program": "dft", "known_error": "On oxides and halides with a U in our tests, it missed measured formation enthalpies by 0.03 eV per atom and volumes by 2% on average. Its competing phases and elements may have used any of our builds. Put on one zero, their energies agreed within 0.13 meV per atom in nine of ten, but about one magnetic run in fifty ended in another state."}, "notes": ["A learned potential took the relaxation's first steps, and DFT finished it. No distortion of lower symmetry was looked for, except any that an order of spins or orbitals brings, so the crystal may be unstable against one.", "The values with spin–orbit coupling rest on a further run, with no atom moved and the spins started along c. All the others leave it out. In our tests on four compounds of Pb, formation energies lay 0.12 eV per atom below measured enthalpies on average without the coupling, and 0.03 below with it.", "The hull is built from a list of measured and predicted phases of these elements, in the same method. Most of those were relaxed by a learned potential and then loosely by DFT, which in a few left the potential's cell as it was.", "The energies of the metals with a U, and of O₂, F₂ and Cl₂, each have a shift that is fitted to measured formation enthalpies.", "The formation energy is relative to bcc Rb, fcc Pb, Mn's fitted energy and Cl₂'s fitted energy.", "Our list of phases has no other structure of this formula, so none was compared.", "Its gap is called direct or indirect in the zone of the magnetic cell, which is twice as large as the crystal's primitive cell and folds its bands.", "In our tests on five chlorides and bromides, the gap in r²SCAN with a U was up to 1.5 eV too narrow.", "With spin–orbit coupling a gap in r²SCAN+U+rVV10 is usually too narrow, so it needn't be nearer the real one than the gap without.", "r²SCAN+U+rVV10 can choose the wrong magnetic order, or give one to a crystal that really has none."], "values": {"formation_energy_eV_per_atom": -1.799, "energy_above_hull_meV_per_atom": 47, "band_gap_eV": 3.48, "gap_is_direct": false, "least_direct_gap_eV": 3.54, "density_g_per_cm3": 3.58, "volume_Å3_per_atom": 29.95, "magnetic_order": "antiferromagnetic", "kind_of_order_is_decided_in_this_method": true, "net_moment_μB_per_formula_unit": 0.0, "formation_energy_with_spin_orbit_eV_per_atom": -1.768, "band_gap_with_spin_orbit_eV": 3.01, "dimensions_of_bonding": 3, "is_polar": false, "nearest_neighbours_Å": {"Mn–Cl": 2.5, "Pb–Cl": 2.81, "Rb–Cl": 3.76}, "neighbours": {"Rb": "12 Cl at 3.76 Å [RbCl₁₂ cuboctahedron]", "Pb": "6 Cl at 2.81 Å [PbCl₆ octahedron]", "Mn": "6 Cl at 2.50 Å [MnCl₆ octahedron]", "Cl": "1 Mn at 2.50 Å, 1 Pb at 2.81 Å (Mn–Cl–Pb 180°) and 4 Rb at 3.76 Å"}, "lowest_mixture_of_other_formulas": [{"formula": "Rb3Mn2Cl7", "space_group": "I4/mmm", "share_of_atoms": 0.6, "formation_energy_eV_per_atom": -1.992, "structure_is_from": "the Materials Project"}, {"formula": "RbPb2Cl5", "space_group": "P2_1/c", "share_of_atoms": 0.4, "formation_energy_eV_per_atom": -1.628, "structure_is_by_analogy": true}], "energy_above_that_mixture_meV_per_atom": 47}, "structure": {"cell": {"a": 10.62}, "sites": [["Rb", "8c", 0.25, 0.25, 0.25], ["Pb", "4a", 0, 0, 0], ["Mn", "4b", 0.5, 0.5, 0.5], ["Cl", "24e", 0.2643, 0, 0]], "relaxed_in": "r²SCAN+U+rVV10 (U = 1.7 eV on Mn)", "before_relaxation": {"source": "a calculated one from the Alexandria database", "space_group": "Fm-3m", "cell": {"a": 10.76}, "sites": [["Rb", "8c", 0.25, 0.25, 0.25], ["Pb", "4a", 0, 0, 0], ["Mn", "4b", 0.5, 0.5, 0.5], ["Cl", "24e", 0.2656, 0, 0]]}}, "notes_on_the_results": {"notes": ["Through its 6 Cl, Pb shares corners with 6 Mn. Through its 6 Cl, Mn shares corners with 6 Pb. That count leaves out Rb.", "Occupations of the d shells' natural orbitals, out of 1 for each spin, with U = 1.7 eV on Mn: Mn, majority 1.00 × 3, 0.99 × 2 and minority 0.10 × 2, 0.03 × 3."]}, "run_times": {"relaxation_and_ground_state": ["The learned potential PET-OMat, first guess at the structure, which DFT may not use (10 atoms): 7 s on 4 vCPUs (AMD EPYC).", "r²SCAN+U+rVV10 single point, 3 runs (10 atoms, spin-polarised): from 8 s (3×3×3 k-mesh) to 11 s (4×4×4 k-mesh, light settings) on 4 vCPUs (Intel Xeon), summing to 27 s.", "r²SCAN+U+rVV10 single point, 2 runs (20 atoms, 32 k-points, spin-polarised, light settings): 8 to 11 s each on 16 vCPUs (Intel Xeon).", "r²SCAN+U+rVV10 relaxation (10 atoms, 3×3×3 k-mesh, spin-polarised, 5 steps): 16 s on 4 vCPUs (Intel Xeon).", "r²SCAN+U+rVV10 relaxation, 3 runs (spin-polarised, 2 steps): from 10 s (10 atoms, 5×5×5 k-mesh) to 13 s (10 atoms, 128 k-points) on 16 vCPUs (Intel Xeon), summing to 35 s.", "r²SCAN+U+rVV10 single point with band energies, 4 runs (20 atoms, spin-polarised): from 10 s (16 k-points, bands at 7 k-points) to 41 s (64 k-points, bands at 24 k-points) on 16 vCPUs (Intel Xeon), summing to 1.9 min.", "r²SCAN+U+rVV10+SOC single point with band energies, 2 runs (20 atoms, 16 k-points): 39 s (bands at 7 k-points) and 66 s (with a search for the band edges over many further k-points) on 16 vCPUs (Intel Xeon).", "Together these used 75 vCPU-minutes."]}}